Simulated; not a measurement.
{"formula": "ZrPd2Zn", "space_group": "Pmmn", "property": "orbital make-up of the electronic states", "method": {"name": "r²SCAN, with Löwdin's projections of the states", "program": "our DFT code", "known_error": "In our tests on 61 crystals, our DFT code and VASP agreed within 0.05 eV on a centre and 1 point on a share nine times in ten, but another choice of orbitals often changes a share by 10 to 60% of itself, and typically moves a centre by 0.1 eV, or by 0.3 for an early metal's d and 0.7 for a metal's p."}, "notes": ["Our DFT code projects the states on free atoms' orbitals, made orthogonal by Löwdin's method, and our own script averages over energy, so counts and shares are approximate.", "A shell's centre is the mean energy of the middle 80% of its filled states, over all its element's atoms, and its marks are the means around their 10% and 90% points. Its count includes its share of the bonds, so a formally empty shell has one too.", "In our tests against measurement (in arXiv:1505.05245 and arXiv:2007.11150), r²SCAN put the d states of Zn and Cd 1.6 to 3.2 eV too high.", "Energies are from the Fermi level, and states are counted down to −12 eV, or −17 for Zr 4d and Zn 3d. A shell may have gaps between its marks, so its centre is a mean and needn't be a level. Weight in a distant band can pull a mark far out, and the centre too.", "Densities of states are of both spins, and are converged to about 5%, except beside narrow peaks and in dips. Those at the Fermi level are averaged over about 0.1 eV, so beside a steep edge they take in its tail.", "The rest of the states lies in shells that aren't named, such as most elements' outer s, or in no orbital, as between the atoms. Most metals' empty p shells aren't projected on, so their neighbours' counts and shares take in part of that weight."], "caution": "The crystal's structure or ground state is in some doubt; see the notes after the results.", "structure": {"origin_choice": 2, "cell": {"a": 4.696, "b": 5.718, "c": 4.786}, "sites": [["Zr", "2a", 0.25, 0.25, 0.1674], ["Pd", "4e", 0.25, 0.5015, 0.6805], ["Zn", "2b", 0.25, 0.75, 0.2041]], "relaxed_in": "r²SCAN", "starting_structure": "a calculated one from the Open Quantum Materials Database"}, "values": {"filled_shells": {"Zr 4d": {"electrons_per_atom": 3.1, "centre_eV": -2.68, "lower_mark_eV": -5.6, "upper_mark_eV": -0.4}, "Pd 4d": {"electrons_per_atom": 9.3, "centre_eV": -3.65, "lower_mark_eV": -5.1, "upper_mark_eV": -2.3}, "Zn 3d": {"electrons_per_atom": 9.9, "centre_eV": -7.5, "lower_mark_eV": -7.6, "upper_mark_eV": -7.1}}, "states_at_the_fermi_level_per_eV_per_atom": 0.5, "mean_states_per_eV_per_atom_in_ranges_from_the_fermi_level": {"−1.5 to 0 eV": 0.44, "−0.3 to 0 eV": 0.45, "0 to 0.3 eV": 0.42, "0 to 1.5 eV": 0.5}, "shares_at_the_fermi_level_percent": {"Zr 4d": 49, "Pd 4d": 21, "Zn 3d": 1, "the rest": 30}, "states_at_the_fermi_level_per_eV_per_atom_of_its_element": {"Zr 4d": 0.98, "Pd 4d": 0.21, "Zn 3d": 0.012}}, "ground_state": {"method": "r²SCAN", "program": "our DFT code", "energy_above_hull_meV_per_atom": 0, "magnetic_order": "none"}, "notes_on_the_results": {"notes": ["Within 1.5 eV of the Fermi level the density of states, per eV and atom and averaged over about 0.1 eV, is highest (0.73) at +0.55 eV. Within 1.5 eV of the Fermi level it is lowest (0.26) at +1.05 eV.", "The remaining notes are on the crystal's structure and ground state.", "Learned potentials relaxed some other structures of this formula and put them higher, and DFT didn't calculate them, so one may still be lower."]}, "run_times": {"this_property": ["Our DFT code, r²SCAN single point with density of states (8 atoms, 384 k-points, 2,352-point k-mesh for the density of states): 25 s on 16 vCPUs (AMD EPYC)."]}}